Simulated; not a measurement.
{"material": "amorphous SiO₂/largely crystalline HfO₂ with an oxide layer of 75% La and 25% B", "family": "dipole layers between amorphous silica and largely crystalline hafnia", "design": {"dopant": "B", "codopant": "La", "share": 75}, "added_cations_1e14_per_cm2": {"B": 1.81, "La": 5.44}, "method": "Learned potentials made this structure. NEP89 quenched the two films, and PET-MAD relaxed them, and then, with every mass set to 25 u, melted the middle of the stack at 5000 K, held it at 3200 K for 4.5 ps, cooled it to 1400 K in 9 ps and then to 100 K, and relaxed it. r²SCAN at 500 eV (PAW, Γ point, dipole correction) then relaxed it for up to 12 steps, towards 0.12 eV/Å. Atoms tagged 0 stayed where the potentials put them, and those tagged 2 moved as one body. The undoped stacks' and crystalline oxides' values were calculated beforehand in the DFT code, with the same PAW files. A threshold shift is the vacuum step of a blank, which is the same stack with a layer of HfO₂, less this stack's.", "check_against_measurements": "This method missed its check: for six elements, differences between mean shifts were 0.32 V off, where 0.25 was allowed and predicting no change gives 0.44. That supports a large change's direction, and not its size. The other quantities are unchecked.", "limits": "There is no silicon channel, gate metal or fixed charge, and the layer was put at the interface by hand. The potentials have no explicit long-range electrostatics. PET-MAD's energies favour large dipoles more than r²SCAN's do, so it probably exaggerates differences between layers. The slab's free faces can set its gap. The melt's height is fixed by an assumed volume for each oxide, which the added thickness mostly repeats.", "note": "This is one small glass. Its step scatters from glass to glass by 0.6 to 1.2 V, depending on the layer, so only the mean of many is a prediction. A state's shares are as the DFT code divides it among the atoms, and another division would give other shares.", "zero_of_the_shifts": "The blank only adds HfO₂ to HfO₂, which should shift nothing, yet its vacuum step lies 0.26 ± 0.05 V from that of the stack with no layer, for an unknown cause. So the zero of these shifts is unsure by about that much, and those from the blank were mostly more negative than the measured ones.", "threshold_shift_of_all_cells_V": {"mean": -0.609, "standard_error": 0.068, "cells": 127, "mean_from_the_stack_with_no_layer": -0.345}, "r2SCAN": {"vacuum_step_hafnia_less_silica_eV": -0.7, "slab_gap_eV": 4.256, "highest_filled_state_shares": {"O": 0.94, "Si": 0.0, "Hf": 0.03, "La": 0.02, "B": 0.01}, "lowest_empty_state_shares": {"O": 0.4, "Si": 0.0, "Hf": 0.58, "La": 0.02, "B": 0.0}, "threshold_shift_V": -0.94, "largest_force_left_eV_per_angstrom": 0.085, "dopants": {"B": {"effective_coordination_number": 2.97, "oxygen_bond_angstrom": 1.374, "share_of_its_oxygens_on_Si": 0.17, "share_of_its_oxygens_on_Hf": 0.67}, "La": {"effective_coordination_number": 5.09, "oxygen_bond_angstrom": 2.394, "share_of_its_oxygens_on_Si": 0.33, "share_of_its_oxygens_on_Hf": 0.58}}, "Si_O_Si_bridges": 44, "oxygens_on_one_Si": 8, "O_O_bonds": 0}, "HSE06_on_that_structure": {"vacuum_step_hafnia_less_silica_eV": -0.827, "slab_gap_eV": 5.279}, "structure_from_the_learned_potentials": {"cell_angstrom": [10.5, 10.5, 29.0], "elements": "O O Si O Si O Si O O O O Si O Si O O Si O O O O O O Si O O O O Si O O O Si Si Si O O Si O O Si O Si O O Si Si O O Si O Si Si O Si Si O O O O O O O O O O O Si O O Si Si O O Hf Hf O O O Hf Hf O O O O Hf Hf O Hf O Hf Hf O O O O O O O Hf Hf O O O O O O O O O Hf Hf O O O Hf Hf O O Hf O Hf O O O O Hf O Hf Hf O Hf Hf O O O O O Hf O Hf O O O O O La La O O O La O La O B O B La O O O O La", "tags": "00001100111011010101000000110000100001011011001110101111010001100100101011122122111212212221211121221111211112211212122221222111222112221212122111111111111111111111", "positions_angstrom": [[2.664, 7.051, 7.329], [5.564, 3.476, 7.801], [6.219, 0.589, 6.831], [2.446, 10.055, 8.741], [4.228, 3.914, 11.812], [6.531, 9.557, 9.676], [6.163, 3.412, 6.3], [1.375, 8.033, 5.297], [7.517, 8.614, 13.165], [6.775, 6.881, 9.894], [0.427, 5.738, 11.469], [8.824, 4.387, 7.118], [5.067, 4.972, 12.691], [5.055, 1.092, 11.592], [7.292, 1.156, 7.943], [2.074, 6.754, 13.065], [5.41, 6.345, 5.807], [4.279, 7.482, 9.512], [6.736, 7.254, 5.498], [0.176, 10.359, 9.903], [0.376, 8.959, 7.548], [8.032, 5.595, 7.798], [9.531, 3.603, 8.359], [0.558, 3.048, 8.381], [3.46, 4.846, 8.379], [6.916, 9.828, 6.096], [4.49, 2.402, 12.382], [5.948, 1.492, 10.27], [0.179, 8.973, 5.95], [4.008, 6.889, 5.113], [3.392, 2.081, 8.401], [5.607, 4.732, 5.483], [1.557, 5.29, 12.619], [7.649, 8.38, 6.288], [3.836, 6.4, 8.256], [9.908, 4.815, 5.978], [5.872, 1.86, 5.834], [9.099, 8.65, 13.493], [5.21, 6.528, 7.405], [1.122, 8.042, 10.066], [10.159, 1.269, 10.551], [7.77, 8.082, 7.899], [5.768, 8.135, 10.089], [9.345, 6.903, 9.74], [9.162, 8.438, 5.651], [3.307, 0.58, 7.778], [8.008, 6.816, 8.851], [10.457, 1.376, 12.101], [1.082, 4.327, 13.884], [0.934, 4.253, 5.872], [2.653, 4.358, 11.874], [4.21, 3.451, 8.665], [7.127, 0.663, 9.538], [3.824, 0.146, 11.221], [0.998, 9.354, 8.99], [6.033, 9.215, 12.981], [0.987, 2.714, 5.251], [4.57, 3.736, 10.227], [1.383, 4.032, 7.402], [1.86, 5.415, 5.239], [4.829, 0.07, 7.527], [0.585, 2.525, 9.918], [8.548, 1.093, 10.198], [2.594, 0.757, 6.324], [7.766, 3.491, 6.319], [6.119, 0.273, 12.539], [0.278, 0.039, 5.443], [2.464, 6.873, 5.709], [5.402, 8.314, 11.681], [0.528, 1.597, 7.632], [10.418, 7.175, 10.909], [1.073, 1.298, 6.102], [5.025, 6.84, 20.232], [7.586, 5.275, 17.718], [8.644, 4.945, 19.693], [2.495, 8.635, 23.467], [1.024, 8.638, 22.073], [4.905, 10.453, 20.334], [8.995, 8.646, 21.866], [2.496, 1.633, 23.466], [8.841, 8.492, 19.653], [10.349, 0.076, 20.258], [5.508, 7.112, 16.328], [1.349, 10.386, 23.887], [9.722, 4.648, 15.327], [2.496, 5.131, 23.464], [10.412, 3.384, 22.351], [2.63, 7.143, 19.457], [7.749, 5.136, 23.451], [3.794, 6.884, 23.836], [5.158, 6.885, 22.361], [8.823, 6.186, 16.19], [3.792, 10.384, 23.842], [4.516, 3.35, 20.156], [0.42, 6.785, 16.696], [4.997, 9.026, 14.169], [8.995, 1.635, 21.869], [9.883, 1.608, 18.057], [1.027, 5.134, 22.068], [5.156, 10.385, 22.363], [3.736, 5.23, 19.709], [6.965, 0.662, 16.394], [9.993, 5.025, 18.198], [5.456, 8.69, 18.407], [3.741, 8.639, 21.88], [3.362, 8.184, 16.676], [7.655, 6.805, 19.889], [4.98, 5.226, 18.213], [5.397, 3.8, 15.492], [6.271, 8.636, 22.067], [5.16, 3.384, 22.36], [0.665, 3.325, 18.14], [10.148, 3.352, 20.153], [6.273, 1.633, 22.074], [2.005, 9.736, 13.662], [10.414, 6.885, 22.349], [4.011, 8.666, 19.759], [9.046, 6.888, 23.819], [6.603, 10.383, 23.885], [7.748, 8.636, 23.452], [8.999, 5.137, 21.866], [6.283, 6.815, 18.306], [1.348, 3.385, 23.887], [9.044, 10.388, 23.829], [3.745, 1.632, 21.88], [3.627, 6.309, 15.242], [0.935, 0.051, 18.44], [0.058, 8.674, 18.553], [7.75, 1.634, 23.456], [10.41, 10.388, 22.354], [3.793, 3.381, 23.836], [5.475, 5.468, 14.618], [8.811, 1.528, 19.793], [6.273, 5.136, 22.066], [6.604, 3.389, 23.882], [1.351, 6.882, 23.882], [10.171, 6.751, 20.212], [9.044, 3.387, 23.822], [0.887, 6.637, 18.598], [3.745, 5.131, 21.88], [3.782, 1.501, 19.63], [1.027, 1.636, 22.071], [6.605, 6.887, 23.88], [7.985, 10.269, 19.242], [1.905, 1.933, 18.913], [2.009, 4.771, 18.73], [6.25, 3.121, 17.378], [5.014, 10.051, 16.5], [9.436, 7.73, 14.798], [7.364, 5.91, 14.909], [4.633, 1.515, 17.874], [8.794, 9.949, 16.465], [9.508, 10.107, 14.079], [1.58, 7.921, 15.123], [0.979, 3.265, 16.067], [0.434, 4.13, 15.122], [2.78, 10.047, 18.96], [4.143, 7.192, 16.144], [0.868, 1.078, 14.08], [8.138, 7.877, 17.568], [9.913, 8.122, 12.142], [0.767, 10.365, 16.446], [7.621, 3.176, 19.523], [2.924, 8.743, 11.878]]}, "structure_after_r2SCAN": {"cell_angstrom": [10.5, 10.5, 29.0], "elements": "O O Si O Si O Si O O O O Si O Si O O Si O O O O O O Si O O O O Si O O O Si Si Si O O Si O O Si O Si O O Si Si O O Si O Si Si O Si Si O O O O O O O O O O O Si O O Si Si O O Hf Hf O O O Hf Hf O O O O Hf Hf O Hf O Hf Hf O O O O O O O Hf Hf O O O O O O O O O Hf Hf O O O Hf Hf O O Hf O Hf O O O O Hf O Hf Hf O Hf Hf O O O O O Hf O Hf O O O O O La La O O O La O La O B O B La O O O O La", "tags": "00001100111011010101000000110000100001011011001110101111010001100100101011122122111212212221211121221111211112211212122221222111222112221212122111111111111111111111", "positions_angstrom": [[2.664, 7.051, 7.329], [5.564, 3.476, 7.801], [6.219, 0.589, 6.831], [2.446, 10.055, 8.741], [4.3, 3.89, 11.763], [6.553, 9.564, 9.645], [6.163, 3.412, 6.3], [1.375, 8.033, 5.297], [7.544, 8.475, 13.006], [6.793, 6.886, 9.891], [0.504, 5.639, 11.314], [8.824, 4.387, 7.118], [5.15, 5.046, 12.462], [5.165, 1.114, 11.604], [7.292, 1.156, 7.943], [2.184, 6.785, 12.764], [5.41, 6.345, 5.807], [4.29, 7.506, 9.471], [6.736, 7.254, 5.498], [0.269, 10.319, 9.976], [0.376, 8.959, 7.548], [8.032, 5.595, 7.798], [9.531, 3.603, 8.359], [0.558, 3.048, 8.381], [3.46, 4.846, 8.379], [6.916, 9.828, 6.096], [4.657, 2.433, 12.406], [6.089, 1.522, 10.313], [0.179, 8.973, 5.95], [4.008, 6.889, 5.113], [3.392, 2.081, 8.401], [5.607, 4.732, 5.483], [1.644, 5.288, 12.483], [7.649, 8.38, 6.288], [3.836, 6.4, 8.256], [9.908, 4.815, 5.978], [5.872, 1.86, 5.834], [9.122, 8.501, 13.351], [5.21, 6.528, 7.405], [1.162, 7.973, 9.956], [10.222, 1.257, 10.553], [7.77, 8.082, 7.899], [5.785, 8.143, 10.045], [9.386, 6.85, 9.661], [9.162, 8.438, 5.651], [3.307, 0.58, 7.778], [8.014, 6.809, 8.842], [10.489, 1.4, 12.098], [1.111, 4.551, 13.841], [0.934, 4.253, 5.872], [2.71, 4.252, 11.854], [4.21, 3.451, 8.665], [7.19, 0.653, 9.529], [3.904, 0.258, 11.145], [1.012, 9.334, 8.978], [6.077, 9.137, 12.912], [0.987, 2.714, 5.251], [4.61, 3.679, 10.194], [1.383, 4.032, 7.402], [1.86, 5.415, 5.239], [4.829, 0.07, 7.527], [0.632, 2.515, 9.906], [8.638, 1.043, 10.138], [2.594, 0.757, 6.324], [7.766, 3.491, 6.319], [6.164, 0.213, 12.546], [0.278, 0.039, 5.443], [2.464, 6.873, 5.709], [5.379, 8.331, 11.611], [0.528, 1.597, 7.632], [10.489, 7.087, 10.801], [1.073, 1.298, 6.102], [5.085, 6.404, 19.917], [7.661, 4.904, 17.404], [8.704, 4.536, 19.385], [2.537, 8.189, 23.148], [1.067, 8.192, 21.754], [4.945, 10.031, 20.018], [9.038, 8.2, 21.547], [2.539, 1.187, 23.147], [8.922, 8.05, 19.34], [10.408, -0.358, 19.948], [5.509, 6.76, 16.111], [1.392, 9.941, 23.568], [9.627, 4.212, 15.091], [2.538, 4.685, 23.145], [10.455, 2.939, 22.032], [2.684, 6.694, 19.198], [7.792, 4.691, 23.132], [3.836, 6.438, 23.518], [5.201, 6.44, 22.042], [8.889, 5.879, 15.914], [3.835, 9.938, 23.523], [4.587, 2.927, 19.879], [0.515, 6.327, 16.363], [5.084, 8.879, 14.12], [9.038, 1.19, 21.55], [9.947, 1.19, 17.735], [1.07, 4.688, 21.749], [5.199, 9.94, 22.045], [3.803, 4.791, 19.398], [6.982, 0.386, 16.197], [10.069, 4.614, 17.915], [5.56, 8.282, 18.173], [3.784, 8.194, 21.562], [3.366, 7.801, 16.554], [7.713, 6.377, 19.618], [5.053, 4.796, 17.914], [5.571, 3.601, 15.126], [6.314, 8.191, 21.749], [5.202, 2.939, 22.042], [0.731, 2.926, 17.864], [10.211, 2.911, 19.839], [6.316, 1.188, 21.755], [2.064, 9.656, 13.55], [10.457, 6.44, 22.031], [4.055, 8.231, 19.446], [9.089, 6.443, 23.5], [6.646, 9.938, 23.567], [7.791, 8.191, 23.134], [9.042, 4.692, 21.547], [6.334, 6.396, 18.046], [1.391, 2.94, 23.569], [9.087, 9.942, 23.51], [3.788, 1.186, 21.561], [3.63, 6.038, 14.98], [1.02, -0.368, 18.177], [0.163, 8.237, 18.252], [7.793, 1.189, 23.138], [10.453, 9.942, 22.035], [3.836, 2.935, 23.518], [5.579, 5.334, 14.399], [8.868, 1.119, 19.48], [6.316, 4.691, 21.748], [6.646, 2.943, 23.563], [1.394, 6.437, 23.563], [10.232, 6.314, 19.893], [9.086, 2.941, 23.503], [0.968, 6.212, 18.281], [3.788, 4.686, 21.562], [3.835, 1.101, 19.339], [1.07, 1.191, 21.753], [6.648, 6.442, 23.562], [8.082, 9.849, 18.912], [1.95, 1.514, 18.643], [2.087, 4.341, 18.418], [6.342, 2.751, 16.986], [5.004, 9.736, 16.356], [9.51, 7.554, 14.623], [7.458, 5.831, 14.615], [4.639, 1.234, 17.567], [8.789, 9.648, 16.301], [9.485, 9.96, 13.939], [1.616, 7.718, 14.913], [1.046, 3.034, 15.773], [0.438, 3.98, 14.926], [2.888, 9.652, 18.603], [4.132, 6.85, 15.941], [0.842, 0.925, 14.088], [8.226, 7.489, 17.328], [9.968, 8.03, 12.017], [0.857, 9.979, 16.194], [7.699, 2.758, 19.171], [2.921, 8.845, 11.678]]}, "run_times": ["melt and quench of 2 cells with the learned potential PET-MAD, 64 runs (164 atoms): 2,073 to 5,187 s each on 4 vCPUs (AMD EPYC, Intel Xeon).", "r²SCAN relaxation, 127 runs (164 atoms): 141 to 1,256 s each on 16 vCPUs (AMD EPYC, Intel Xeon).", "HSE06 single point, 4 runs (164 atoms): 614 to 1,033 s each on 16 vCPUs (Intel Xeon)."]}